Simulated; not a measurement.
{"step": "(CH3)2NNH2* → CH3N(CH2)NH2* + H*", "covered_by": "tmm*, 3 in the cell, or 2.9 a nm²", "abbreviations": {"tmm": "trimethylenemethane, C4H6"}, "face": "Ru(0001)", "about": "Part of a network of reactions for the thermal atomic layer deposition of Ru on itself. The slab was cut from the crystal at rev-vdW-DF2's lattice (a = 2.711, c = 4.276 Å), and is 6.4 Å thick, with its lowest 50% of atoms held. In rev-vdW-DF2's tests of this slab with Cl, CO and an adatom, a finer k-mesh than the energies' moved an energy of adsorption by up to 0.01 eV (0.5%), a wider cell (where the site was the same) by 0.01 eV (0.6%), and more held layers by 0.07 eV (3.3%), where the percentages are of those energies' mean size.", "method": "Plane-wave PAW DFT in our DFT code. rev-vdW-DF2 made the structures and vibrations, from starts that learned potentials proposed, and r²SCAN+rVV10, optB88-vdW and RPBE are single points on those structures. optB88-vdW is close kin to rev-vdW-DF2, so their agreement shows little. RPBE has no dispersion, so it binds large fragments too weakly, to the slab and to each other. A star marks what is adsorbed. Energies are electronic, with no zero-point energy unless they say so. PET-MAD ran with D3 dispersion. The slab is Ru64, with its lowest 32 atoms held, in a cell of 1.02 nm² by 25 Å, with a dipole correction. Its k-mesh is 2×2 shifted for structures and 3×3 shifted for energies, which are extrapolated from a Gaussian smearing of 0.2 eV. Each energy had a search for lower electronic states. rev-vdW-DF2's also tested for a magnet, and the other methods have spin only where it found one. In a bond or a structure the slab's atoms are marked (s) and the layer's (l), and z is from the slab's highest atom under the layer alone. Atoms count as bonded within 1.22 times the sum of their covalent radii plus 0.1 Å, and hollows of different stacking aren't told apart. Wavenumbers are with the slab held still, so by the reduced mass the stretch of a bond to one of its atoms is too low, by up to about half where that atom is much the lighter. The layer is held still too, so the stretch of a heavy atom's bond to one of its light atoms can be several times too low. The layer's copies are spectators, and whatever the equation names is added to them. Every structure has that same count, which stay whole on the slab but are arranged anew, and its energy is taken against the layer alone, as its own search arranged it, which needn't be the lowest way. What is added can squeeze the spectators into the rest of a small cell, which can cost more than on a wide face at this coverage. Only a metal atom that is added, bare or in a complex, may bond to spectators, and not if one of its ligands is their like. Any other bond to one counts as another species, and so as another step. Whether such a layer would form, or last at a process's temperature, isn't tested here. Each reactant and product is at its lowest found, in a cell of its own with the whole layer.", "the_layer_alone_in_rev-vdW-DF2": {"copies_by_their_bonds": {"C to 1 Ru (×3)": 2, "C to 1 Ru (×4)": 1}}, "search": "The learned potential PET-MAD began 18 scans and 40 guesses with the bonds half made, tried tops in 112 further arrangements of the spectators, and refined the lowest. DFT tried 3 of its lowest paths, and a lower one may exist. Moves between sites, of the spectators too, are taken to be faster than the step.", "known_errors": ["Against 15 barriers of small molecules on Ru, Rh, Ir and NiAl, derived from measurements (three are those of functionals that match molecular beams, one of them RPBE), the mean absolute error was 0.41 eV (46% of the mean size) in rev-vdW-DF2, 0.50 (55%) in r²SCAN+rVV10, 0.35 (39%) in optB88-vdW and 0.16 (18%) in RPBE. On average rev-vdW-DF2 put the 7 from the gas 0.56 eV (77%) too low, the 5 splittings on the surface 0.29 eV (31%) too low and the 3 recombinations 0.28 eV (22%) too high. In rev-vdW-DF2, 29 differences between them of over 0.2 eV (0.87 on average) were 58% off, and 86% had the right sign. So rev-vdW-DF2 missed our pass mark (0.2 eV and 25%, with differences under 50% off and 85% right in sign). RPBE met it. Trends between faces are barely tested. No measured case had a halogen, a precursor or a large ligand, or was on Mo or a silicide.", "That check is of clean faces. Among spectators only two values were checked, water's binding among O on Ru and CO's barrier to burning among O on Rh (with 0.44 of a layer, against the measured 0.5), and the mean absolute error was 0.18 eV (20% of the mean size) in rev-vdW-DF2, 0.33 (37%) in r²SCAN+rVV10, 0.18 (21%) in optB88-vdW and 0.27 (30%) in RPBE. These are too few for a pass.", "A lower arrangement may exist. A fragment that is no step's reactant has seldom had such a start.", "Of 161 random states and tops on covered faces, a search twice as long from another seed found one lower by over 0.1 eV for 29 (18%), by 1.12 eV at most, and only a higher one for 25. It found one for 1 of the 2 that had none.", "In 14 random cases with no spin in the narrower cells, VASP's r²SCAN+rVV10 gave the saddles' heights over their two ends within 0.008 eV of this program's on average (1.0% of their mean size), and 0.04 eV at worst."], "outcome": "The top is a saddle that was converged on DFT's forces, with a negative curvature along its mode. DFT relaxations from its two sides gave the structures before and after it. Those could stop at 0.05 eV/Å, so either may be a shelf and no true minimum.", "top_above_the_reactants_eV": {"covered": {"rev-vdW-DF2": 1.01, "r²SCAN+rVV10": 1.02, "optB88-vdW": 1.21, "RPBE": 1.45, "range": "0.44 eV, 38% of their mean size (0.20 eV without RPBE)"}, "clean": {"rev-vdW-DF2": 0.55, "r²SCAN+rVV10": 0.54, "optB88-vdW": 0.66, "RPBE": 0.7}}, "top_above_the_free_molecule_eV": {"covered": {"rev-vdW-DF2": 0.47, "r²SCAN+rVV10": 0.15, "optB88-vdW": 0.63, "RPBE": 2.74, "range": "2.59 eV, 260% of their mean size (0.48 eV without RPBE)", "signs": "agree"}, "clean": {"rev-vdW-DF2": -1.26, "r²SCAN+rVV10": -1.52, "optB88-vdW": -1.15, "RPBE": 0.21}}, "rise_of_the_top_from_the_clean_face_eV": {"rev-vdW-DF2": 1.73, "r²SCAN+rVV10": 1.67, "optB88-vdW": 1.78, "RPBE": 2.53, "range": "0.86 eV, 45% of their mean size (0.11 eV without RPBE)", "signs": "agree"}, "rates": {"about": "By transition-state theory, at kT/h over the highest in free energy of the top and the two sides, with no tunnelling, diffusion or count of equivalent paths. Where two fragments meet, a constant is per site, and is to be multiplied by both coverages. The adsorbate's atoms vibrate harmonically on a rigid slab, with imaginary modes and those under 50 cm⁻¹ raised to that, which understates the entropy of what is loosely bound. They leave out the layer's own vibrations and the entropy of its arrangements. The products apart have no energy here, so no rise to them is counted.", "°C": [200, 300, 400], "forward": {"rev-vdW-DF2_zero_point_change_to_the_top_eV": -0.14, "rev-vdW-DF2_prefactor_over_the_top_at_300_°C_per_s": "1.5e+12", "log10_rate_constant_per_s": {"rev-vdW-DF2": [2.8, 4.4, 5.6], "r²SCAN+rVV10": [2.7, 4.4, 5.6], "optB88-vdW": [0.7, 2.7, 4.2], "RPBE": [-1.8, 0.6, 2.4], "range": [4.6, 3.8, 3.2], "range_without_RPBE": [2.1, 1.7, 1.4]}}, "from_the_gas": {"about": "Of an ideal gas that is trapped at every collision, and then either leaves or takes this step, on 15 sites a nm². It assumes a free way to where the path begins, which may be a ready hole in the layer, so the real chance may be orders of magnitude lower.", "collisions_per_site_and_s_at_10_Pa": [10000.0, 9500.0, 8700.0], "log10_chance_per_collision_if_the_way_in_is_free": {"rev-vdW-DF2": [-10.2, -9.4, -8.7], "r²SCAN+rVV10": [-6.9, -6.6, -6.4], "optB88-vdW": [-12.0, -10.8, -10.0], "RPBE": [-34.4, -29.3, -25.7], "range": [27.5, 22.7, 19.3], "range_without_RPBE": [5.1, 4.2, 3.6]}}}, "in_rev-vdW-DF2": {"apart": {"(CH3)2NNH2*": "N to 1 Ru", "H*": "H to 3 Ru"}, "along_the_path": {"before": {"eV_against_the_top_on_the_structures_mesh": -0.77, "parting_C1–H4_Å": 1.1, "bonded": "N to 1 Ru"}, "top": {"eV_against_the_top_on_the_structures_mesh": 0.0, "parting_C1–H4_Å": 1.45, "bonded": "C to 1 Ru; H to 2 Ru; N to 1 Ru (×2)"}, "after": {"eV_against_the_top_on_the_structures_mesh": -0.63, "parting_C1–H4_Å": 2.2, "bonded": "C to 1 Ru; H to 3 Ru; N to 1 Ru (×2)"}}, "at_the_top": {"bonds_to_the_slab_Å": {"C1–Ru(s)": [2.39], "H4–Ru(s)": [1.7, 2.01], "N5–Ru(s)": [2.4], "N10–Ru(s)": [2.13]}, "own_bonds_Å": {"C1–N5": 1.46, "N5–C6": 1.48, "N5–N10": 1.46}, "bader_charge_e": -0.03, "bader_charges_e": {"C1": 0.15, "N5": -0.65, "C6": 0.29, "N10": -0.68}, "work_function_eV": {"the_layer_alone": 4.04, "with_it": 3.28}, "wavenumbers_cm-1": "862i 123 147 179 218 256 298 345 426 480 513 561 590 735 809 958 1021 1063 1101 1141 1166 1235 1292 1385 1411 1431 1436 1556 1740 2895 2908 2963 3000 3052 3213 3394", "to_the_nearest_spectators_Å": ["H2–H(l) 1.73", "H7–H(l) 1.83", "H12–C(l) 2.10"], "structure_Å": "C1 0.00 0.00 2.26; H2 0.87 0.40 2.81; H3 -0.90 0.27 2.84; H4 -0.67 0.73 1.19; N5 0.04 -1.46 2.21; C6 -0.44 -2.10 3.46; H7 -1.47 -1.81 3.65; H8 -0.40 -3.19 3.34; H9 0.19 -1.79 4.31; N10 1.44 -1.82 2.02; H11 2.03 -1.23 2.63; H12 1.55 -2.79 2.31; Ru(s) 0.53 0.57 0.00; Ru(s) -2.21 0.60 -0.10; Ru(s) -0.79 -1.79 -0.01; Ru(s) 1.88 -1.74 -0.07; H(l) 1.26 2.06 2.49; H(l) -2.84 -1.30 2.54; C(l) 2.32 -4.71 1.96"}}, "notes": ["In RPBE the reactant lies above the free molecule at this structure, so barriers and rates from that state mean little there."], "run_times": ["a search for a fragment's layers with the learned potential PET-MAD (124 atoms): 1,843 s on 16 vCPUs (AMD EPYC).", "anneals by molecular dynamics, and relaxations with a learned potential, and not DFT (94 atoms): 102 s on one shared H100.", "relaxations with a learned potential, and not DFT (94 atoms): 1 s on one shared H100.", "rev-vdW-DF2 relaxation of a slab in our DFT code, 4 runs (94 atoms): 94 to 155 s each on 16 vCPUs (AMD EPYC).", "rev-vdW-DF2 single point on a slab in our DFT code, with a search for lower electronic states, 3 runs (94 to 106 atoms): 31 to 374 s each on 16 vCPUs (AMD EPYC).", "a search for a fragment's poses with the learned potential PET-MAD (76 atoms): 376 s on 16 vCPUs (AMD EPYC).", "a search for a step's saddles with the learned potential PET-MAD, 2 runs (76 to 106 atoms): 800 to 1,225 s each on 16 vCPUs (AMD EPYC).", "a search for a fragment's poses among spectators with the learned potential PET-MAD (106 atoms): 468 s on 16 vCPUs (AMD EPYC).", "rev-vdW-DF2 search for a saddle and its ends in our DFT code, with the learned potential PET-MAD choosing the steps (106 atoms): 1,279 s on 16 vCPUs (AMD EPYC).", "r²SCAN+rVV10 single point on a slab in our DFT code, with a search for lower electronic states, 2 runs (94 to 106 atoms): 135 to 189 s each on 16 vCPUs (AMD EPYC).", "optB88-vdW single point on a slab in our DFT code, with a search for lower electronic states, 2 runs (94 to 106 atoms): 56 to 70 s each on 16 vCPUs (AMD EPYC).", "RPBE single point on a slab in our DFT code, with a search for lower electronic states, 2 runs (94 to 106 atoms): 39 to 66 s each on 16 vCPUs (AMD EPYC).", "rev-vdW-DF2 force constants of an adsorbate by finite differences in our DFT code, 2 runs (106 atoms): 667 to 688 s each on 16 vCPUs (AMD EPYC, Intel Xeon)."]}